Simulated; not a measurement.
{"formula": "K2Ru3O8", "space_group": "C2/m", "property": "magnetocrystalline anisotropy and orbital moments", "method": {"name": "r²SCAN with spin–orbit coupling, in the projected form, by second variation, without the spins' canting", "program": "dft", "known_error": "Our tests hardly cover such a crystal, and so don't give its error. r²SCAN has no unique form for spins that can tilt. On 60 random magnets with small cells, in the DFT code but with older PAW data and coarser k-meshes, the spin–orbit part in its multicollinear form, which we trust less, differed from the projected form's by a median of 21%, and had the other sign for 6."}, "notes": ["These values belong to the calculated collinear order, which may well not be the real one, and another order would have others.", "With 4d and 5d ions we have set three insulators against measurements, whose sizes are uncertain by a factor of two or three. For SrRu₂O₆ and NaOsO₃ r²SCAN gave the measured easy axis, but a smaller size, by up to about five times, or fifteen with canting left out. For (NH₄)₂ReF₆, with rubidium standing in for its ammonium, it gave about twice the size that a powder's susceptibility suggests, and the other sign.", "The anisotropy is for 0 K, and includes the dipolar energy. We haven't tested the orbital moments against measurements.", "The remaining notes are on the crystal's structure and ground state.", "r²SCAN can choose the wrong magnetic order, or give one to a crystal that really has none."], "caution": "The crystal's structure or ground state is in some doubt; see the notes after the results.", "values": {"anisotropy_constant_MJ_per_m3": 1.47, "anisotropy_energy_meV_per_magnetic_atom": 0.59, "easy_axis": "[3 0 −1]", "hard_axis": "[0.18 −0.01 1]", "direction_is_clear_of_the_known_error": null, "orbital_moments_μB": {"spins along [3 0 −1]": {"Ru1": -0.005, "Ru2": -0.011, "O1": 0.003, "O3": 0.004}, "spins along [0 1 0.01]": {"Ru1": -0.005, "Ru2": 0.034, "O1": 0.003, "O3": 0.004}}}, "structure": {"cell": {"a": 12.583, "b": 6.249, "c": 5.175, "beta": 108.93}, "sites": [["K", "4i", 0.2726, 0, 0.8302], ["Ru", "2a", 0, 0, 0], ["Ru", "4h", 0, 0.2641, 0.5], ["O", "4i", 0.0804, 0, 0.3966], ["O", "4i", 0.4047, 0, 0.5203], ["O", "8j", 0.0837, 0.2167, 0.8799]], "relaxed_in": "r²SCAN", "starting_structure": "a calculated one from the Alexandria database"}, "ground_state": {"method": "r²SCAN", "program": "dft", "energy_above_hull_meV_per_atom": 52, "magnetic_order": "antiferromagnetic"}, "notes_on_the_results": {"notes": ["In the calculated order, spins are opposed in all of the Ru2–Ru2 pairs at 2.95 Å and in all of the Ru1–Ru2 pairs at 3.07 Å. An element's sites are numbered as they come in the structure. The real crystal's pattern can be another.", "These values may be far off, even in sign, since it is an insulator whose Ru has a d orbital of the minority spin that is 68% full.", "Spin–orbit coupling is added to the collinear state by second variation. In r²SCAN the spin moments within atomic spheres are Ru1 ±1.35, Ru2 ±1.09 μB. Without spin–orbit coupling, and on a rough k-mesh, the gap is about 0.2 eV.", "The easiest direction comes out as [3 0 −1]. Spins along [0 1 0.01] cost 0.59 meV per magnetic atom more, and along [0.18 −0.01 1], the hardest, 1.53. The barrier between the first two is K = 1.47 MJ/m³. The order has less symmetry than the crystal, and this is for the domain whose spins are reversed by the shortest step along [1 −1 0] and kept by that along [110].", "In meV per magnetic atom, the energy along [0 1 0.01] less that along [3 0 −1] is made of +0.58 from spin–orbit coupling in second variation and +0.00 from the dipolar fields between the atoms (without a sample's shape). Half the change in each element's spin–orbit energy is K +0.00, Ru +0.60, O +0.00. That splits what two elements cause together equally between them, and would add up to the first part if second order were exact.", "Orbital moments are means over a site's atoms, projected on orthogonalised (Löwdin) atomic orbitals, in second variation, and positive where parallel to the atom's spin.", "The dipolar part is summed over the spin density of the run without spin–orbit coupling. It leaves out each atom's field on itself, taking an atom to be all the points that lie nearest to it. With touching spheres as the atoms, it would be +0.01 meV per magnetic atom, in place of +0.00.", "In its projected form, r²SCAN sees the spin density only along the direction that is being tested, so a tilt of the spins away from that direction has no exchange field. Symmetry lets the spins cant when they lie along some of these directions. The projected form leaves out the energy of that canting, which can exceed the whole anisotropy, and reverse its sign. Second variation in the multicollinear form, which includes canting but can also give an ion a false anisotropy, above all one of spin ½, would make the whole energy along [0 1 0.01] less that along [3 0 −1] +0.59 meV per magnetic atom, in place of +0.59.", "The finest k-mesh has 320 points, with a smearing of 0.05 eV. The directions are compared by their free energies at that smearing. The PAW data and the cutoff, of 594 eV, are the defaults of the DFT code.", "The remaining notes are on the crystal's structure and ground state.", "Without a U, the gap in r²SCAN of a compound with moments on an open d shell can be several times too narrow.", "The ground state leaves out spin–orbit coupling, which is strong on Ru, and can change or remove the moments, and with them the order and any gap."]}, "run_times": {"this_property": ["r²SCAN single point (26 atoms, 40 k-points, spin-polarised): 21 s on 8 vCPUs (Intel Xeon).", "NumPy and SciPy, dipolar sum over the spin density: 11 s on 8 vCPUs (Intel Xeon).", "r²SCAN single point with force-theorem magnetic anisotropy, continued from the converged state, 3 runs (26 atoms, 40 k-points, spin-polarised): from 1.8 min to 6.8 min (320-point k-mesh for the non-self-consistent bands) on 8 vCPUs (Intel Xeon), summing to 15 min.", "Together these used 2.1 vCPU-hours."]}}